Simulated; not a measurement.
{"formula": "C26H32N2O13", "space_group": "C2", "property": "orbital make-up of the electronic states", "method": {"name": "r²SCAN+rVV10, with Löwdin's projections of the states", "program": "our DFT code", "known_error": "In our tests on 61 crystals, our DFT code and VASP agreed within 0.05 eV on a centre and 1 point on a share nine times in ten, but another choice of orbitals often changes a share by 10 to 60% of itself, and typically moves a centre by 0.1 eV, or by 0.3 for an early metal's d and 0.7 for a metal's p."}, "notes": ["Our DFT code projects the states on free atoms' orbitals, made orthogonal by Löwdin's method, and our own script averages over energy, so counts and shares are approximate.", "A shell's centre is the mean energy of the middle 80% of its filled states, over all its element's atoms, and its marks are the means around their 10% and 90% points. Its count includes its share of the bonds, so a formally empty shell has one too.", "Energies are from the valence-band top, and states are counted down to −12 eV. A shell may have gaps between its marks, so its centre is a mean and needn't be a level. Weight in a distant band can pull a mark far out, and the centre too.", "The shares of the highest filled and the lowest empty state are means over any states that are degenerate with them. Those within 0.3 eV can differ, since a flatter band nearby can outweigh that state.", "The rest of the states lies in shells that aren't named, such as most elements' outer s, or in no orbital, as between the atoms.", "The remaining notes are on the crystal's structure and ground state.", "In a crystal of molecules, the gap in r²SCAN+rVV10 was typically 35 to 45% narrower than by G₀W₀ in our tests."], "caution": "Some of these results are doubtful; see the notes after them.", "structure": {"cell": {"a": 22.792, "b": 5.103, "c": 12.987, "beta": 117.67}, "sites": [["C", "4c", 0.0044, -0.0089, 0.7257], ["C", "4c", 0.0492, 0.8128, 0.275], ["C", "4c", 0.0715, 0.0885, 0.6387], ["C", "4c", 0.1077, 0.8065, 0.3961], ["C", "4c", 0.1118, 0.7904, 0.1679], ["C", "4c", 0.1121, 0.6084, 0.4731], ["C", "4c", 0.1271, 0.7499, 0.9917], ["C", "4c", 0.1328, 0.9281, 0.0873], ["C", "4c", 0.1564, 1, 0.4335], ["C", "4c", 0.1633, 0.6051, 0.5858], ["C", "4c", 0.1737, 0.6082, 0.8743], ["C", "4c", 0.2083, 0.9979, 0.5461], ["C", "4c", 0.2114, 0.802, 0.6235], ["H", "4c", 0.0256, 0.4222, 0.9763], ["H", "4c", 0.0283, 0.6151, 0.252], ["H", "4c", 0.0433, 0.0756, 0.1414], ["H", "4c", 0.0518, 0.2876, 0.6224], ["H", "4c", 0.0751, 0.4542, 0.4439], ["H", "4c", 0.078, 0.0135, 0.5664], ["H", "4c", 0.1022, 0.1009, 0.0475], ["H", "4c", 0.1184, 0.0859, 0.7187], ["H", "4c", 0.1252, 0.6239, 0.7984], ["H", "4c", 0.1542, 0.155, 0.3744], ["H", "4c", 0.1676, 0.4488, 0.6454], ["H", "4c", 0.1837, 0.9945, 0.1391], ["H", "4c", 0.1818, 0.4059, 0.9048], ["H", "4c", 0.2051, 0.4231, 0.2486], ["H", "4c", 0.2128, 0.6751, 0.8551], ["H", "4c", 0.2463, 0.1483, 0.5743], ["O", "2a", 0, 0.3063, 0], ["O", "4c", 0.025, 0.1845, 0.7857], ["O", "4c", 0.0249, 0.9134, 0.6495], ["O", "4c", 0.0816, 0.599, 0.9402], ["O", "4c", 0.1374, 0.5808, 0.2161], ["O", "4c", 0.177, 0.7776, 0.9661], ["O", "4c", 0.241, 0.2941, 0.2649], ["N", "4c", 0.0662, 0.9113, 0.1877]], "relaxed_in": "r²SCAN+rVV10", "starting_structure": "a measured one from the Crystallography Open Database"}, "values": {"filled_shells": {"C 2p": {"electrons_per_atom": 2.6, "centre_eV": -5.47, "lower_mark_eV": -9.2, "upper_mark_eV": -1.6}, "H 1s": {"electrons_per_atom": 0.6, "centre_eV": -5.99, "lower_mark_eV": -9.6, "upper_mark_eV": -3.1}, "O 2p": {"electrons_per_atom": 4.5, "centre_eV": -4.38, "lower_mark_eV": -8.3, "upper_mark_eV": -1.6}, "N 2p": {"electrons_per_atom": 3.6, "centre_eV": -5.64, "lower_mark_eV": -10.1, "upper_mark_eV": -1.4}}, "shares_within_0.3_eV_of_the_valence_band_top_percent": {"C 2p": 70, "O 2p": 27, "H 1s": 1, "N 2p": 1, "the rest": 2}, "shares_within_0.3_eV_of_the_conduction_band_bottom_percent": {"C 2p": 77, "O 2p": 12, "H 1s": 3, "the rest": 8}, "shares_of_the_highest_filled_state_percent": {"C 2p": 70, "O 2p": 27, "H 1s": 1, "the rest": 2}, "shares_of_the_lowest_empty_state_percent": {"C 2p": 84, "O 2p": 5, "H 1s": 2, "the rest": 8}}, "ground_state": {"method": "r²SCAN+rVV10", "program": "our DFT code", "energy_above_hull_meV_per_atom": 192, "magnetic_order": "none"}, "notes_on_the_results": {"notes": ["What a shell has below the lowest energy that is counted, as in the 2s bands of N, O and F, is left out, so its count can be short. That limit may run through a band here, so the marks and centres of N 2p may depend on it."]}, "run_times": {"this_property": ["Our DFT code, r²SCAN+rVV10 single point with density of states (73 atoms, 6×6×6 k-mesh, 12×12×12 k-mesh for the density of states): 37 min on 16 vCPUs (Intel Xeon)."]}}